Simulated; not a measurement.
{"formula": "MgV2(PO4)2", "space_group": "C2/c", "property": "band gap", "method": {"name": "HSE06, without phonons or spin–orbit coupling", "program": "dft", "known_error": "In our tests on seven magnetic oxides of Ti or V, HSE06's gap was 0.9 to 2.2 eV wider than the measured one."}, "notes": ["Whether the gap is direct is judged in the zone of the magnetic cell, which is twice as large as the crystal's primitive cell and folds its bands.", "Excitations within a partly filled d shell can absorb light far below this gap.", "The remaining notes are on the crystal's structure and ground state.", "r²SCAN+U can choose the wrong magnetic order, or give one to a crystal that really has none."], "values": {"band_gap_eV": 3.18, "gap_type": "indirect, but nearly direct", "least_direct_gap_eV": 3.19, "sizes_of_the_largest_moments_within_atomic_spheres_μB": {"V": 2.22}}, "structure": {"cell": {"a": 16.034, "b": 4.732, "c": 17.266, "beta": 116.2}, "sites": [["Mg", "8f", 0.1661, 0.1527, 0.1663], ["V", "4c", 0.25, 0.25, 0], ["V", "4e", 0, 0.1703, 0.25], ["V", "8f", 0.0898, 0.2184, 0.4603], ["P", "8f", 0.0219, 0.2942, 0.6202], ["P", "8f", 0.225, 0.2074, 0.368], ["O", "8f", 0.0431, 0.3838, 0.1361], ["O", "8f", 0.0581, 0.1383, 0.7058], ["O", "8f", 0.0737, 0.1589, 0.573], ["O", "8f", 0.0846, 0.2733, 0.9391], ["O", "8f", 0.1246, 0.2137, 0.3564], ["O", "8f", 0.2205, 0.108, 0.5517], ["O", "8f", 0.2325, 0.3292, 0.2891], ["O", "8f", 0.2343, 0.4071, 0.1118]], "relaxed_in": "r²SCAN+U (U = 1 eV on V)", "starting_structure": "a calculated one from the Materials Project"}, "ground_state": {"method": "r²SCAN+U", "program": "dft", "energy_above_hull_meV_per_atom": 67, "band_gap_eV": 2.11, "magnetic_order": "antiferromagnetic"}, "run_times": {"this_property": ["HSE06 single point (104 atoms, 4 k-points, spin-polarised): 5.2 min on 32 vCPUs (Intel Xeon)."]}}